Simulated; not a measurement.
{"formula": "NaGdCr2O8", "space_group": "I-4m2", "property": "refractive index and optical absorption", "method": {"name": "r²SCAN by independent particles, moved to HSE06's gap, without excitons, local fields, phonons or spin–orbit coupling", "program": "dft", "known_error": "We have no test on magnets, and in our tests on 54 other crystals with direct gaps over 1.2 eV, it missed the refractive index measured below the gap by 3% on average."}, "notes": ["In a magnet one shift for all transitions is crude, and those within an ion's own shell, which colour many such crystals, are missing. r²SCAN misplaces the f levels of Gd, so the transitions from or to them are unreliable.", "The chromate ion also absorbs light below this gap, by an excitation within the ion, so the gap is no edge of absorption. The onsets and the Abbe number are then too high, and the index too low.", "The onsets share the error of HSE06's gap. We have no test on chromates, and in our tests on 35 oxides of other early transition metals with wide gaps, HSE06 lay 1.0 eV above the measured edge of absorption on average.", "The remaining notes are on the crystal's structure and ground state.", "The gap in r²SCAN is typically 20 to 30% too narrow, by our tests.", "r²SCAN can choose the wrong magnetic order, or give one to a crystal that really has none."], "caution": "The crystal's structure or ground state is in some doubt; see the notes after the results.", "values": {"refractive_index_at_long_wavelengths": 2.1, "electronic_permittivity": 4.41, "refractive_index_at_589_nm": 2.19, "refractive_index_at_589_nm_by_polarisation": {"across c": 2.15, "along c": 2.28}, "birefringence_at_long_wavelengths": 0.12, "birefringence_at_589_nm": 0.129, "abbe_number": 16, "onset_of_direct_absorption_at_1_per_μm_eV": 3.71, "onset_above_band_gap_eV": 0.2, "onset_of_direct_absorption_at_10_per_μm_eV": 4.14, "direct_absorption_at_589_nm_per_μm": 0, "efficiency_of_an_ideal_solar_cell_0.5_μm_thick_by_direct_absorption_percent": 0.5}, "structure": {"cell": {"a": 7.203, "c": 6.23}, "sites": [["Na", "2a", 0, 0, 0], ["Gd", "2c", 0, 0.5, 0.25], ["Cr", "2b", 0, 0, 0.5], ["Cr", "2d", 0, 0.5, 0.75], ["O", "8i", 0.1841, 0, 0.6545], ["O", "8i", 0.3226, 0, 0.0849]], "relaxed_in": "r²SCAN", "starting_structure": "a calculated one, made by putting other elements into a structure from the Materials Project or the Crystallography Open Database and relaxing it with the learned potential PET-OMat"}, "ground_state": {"method": "r²SCAN", "program": "dft", "energy_above_hull_meV_per_atom": 0, "magnetic_order": "ferromagnetic", "kind_of_order_is_decided_in_this_method": false}, "notes_on_the_results": {"notes": ["Every transition is moved up by 1.06 eV, which makes the least direct gap 3.51 eV, as in HSE06. That is also its band gap.", "The transition across r²SCAN's least direct gap, at Γ, is forbidden or nearly so: its Kane energy 2|p|²/m is under 0.01 eV. The first transition at that point whose mean Kane energy is 1 eV or more lies 0.65 eV higher.", "Some polarisation reaches 1 per μm at 3.68 eV, and at 3.90 eV all of them do, a spread of 0.22 eV. By axis, it is first reached at 3.68 eV across c and 3.90 eV along c.", "Up to 11 eV, the mean ε₂, smoothed by 0.1 eV, has peaks of 8.1 at 4.6 eV, 4.2 at 5.7 eV, 5.3 at 7.8 eV and 3.8 at 9.9 eV.", "The remaining notes are on the crystal's structure and ground state.", "The magnetic order is undecided, since the lowest states are too close to rank with confidence."]}, "run_times": {"this_property": ["HSE06 single point with band energies (12 atoms, 45 k-points, bands at 4 k-points, spin-polarised): 24 s on 16 vCPUs (Intel Xeon).", "r²SCAN single point with independent-particle optics (12 atoms, 256 k-points, 113 bands, k·p interpolation between the k-points, spin-polarised): 2.2 min on 4 vCPUs (Intel Xeon).", "r²SCAN single point with independent-particle optics (12 atoms, 256 k-points, 1 k-point for the optics, 40 empty bands, spin-polarised): 1.8 min on 4 vCPUs (Intel Xeon).", "Together these used 22 vCPU-minutes."]}}